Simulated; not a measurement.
{"formula": "Cd(BrO3)2·2H2O", "space_group": "P2_12_12_1", "property": "refractive index and optical absorption", "method": {"name": "r²SCAN+rVV10 by independent particles, moved to HSE06's gap, without excitons, local fields, phonons or spin–orbit coupling", "program": "dft", "known_error": "In our tests on 54 crystals with direct gaps over 1.2 eV, it missed the refractive index measured below the gap by 3% on average, while Abbe numbers were about a quarter too high, and absorption near the edge was often only half the measured."}, "notes": ["Local fields would lower the index and the absorption most for light polarised perpendicular to its chains.", "Coordinates of k are in the reciprocal axes of the conventional cell.", "The remaining notes are on the crystal's structure and ground state.", "The gap in r²SCAN+rVV10 is typically 20 to 30% too narrow, by our tests."], "caution": "The crystal's structure or ground state is in some doubt; see the notes after the results.", "structure": {"cell": {"a": 6.038, "b": 9.138, "c": 12.322}, "sites": [["Cd", "4a", 0.0626, 0.0785, 0.283], ["H", "4a", 0.1451, 0.4735, 0.6155], ["H", "4a", 0.1391, 0.9154, 0.0999], ["H", "4a", 0.2407, 0.9346, 0.5803], ["H", "4a", 0.3025, 0.5911, 0.5746], ["Br", "4a", 0.1737, 0.6499, 0.8848], ["Br", "4a", 0.2043, 0.2114, 0.8863], ["O", "4a", 0.0756, 0.7883, 0.3034], ["O", "4a", 0.1099, 0.7566, 0.7798], ["O", "4a", 0.0882, 0.2701, 0.4236], ["O", "4a", 0.19, 0.7646, 0.51], ["O", "4a", 0.1539, 0.0312, 0.8859], ["O", "4a", 0.2454, 0.5086, 0.3313], ["O", "4a", 0.2981, 0.4864, 0.5913], ["O", "4a", 0.2414, -0.0144, 0.1327]], "relaxed_in": "r²SCAN+rVV10", "starting_structure": "a calculated one from the Materials Project"}, "values": {"refractive_index_at_long_wavelengths": 1.8, "electronic_permittivity": 3.25, "refractive_index_at_589_nm": 1.83, "refractive_index_at_589_nm_by_polarisation": {"along a": 1.78, "along b": 1.89, "along c": 1.83}, "birefringence_at_long_wavelengths": 0.103, "birefringence_at_589_nm": 0.11, "abbe_number": 38, "onset_of_direct_absorption_at_1_per_μm_eV": 5.92, "onset_above_band_gap_eV": 0.03, "onset_of_direct_absorption_at_10_per_μm_eV": 6.14, "direct_absorption_at_589_nm_per_μm": 0, "efficiency_of_an_ideal_solar_cell_0.5_μm_thick_by_direct_absorption_percent": 0.0}, "ground_state": {"method": "r²SCAN+rVV10", "program": "dft", "energy_above_hull_meV_per_atom": 99, "magnetic_order": "none"}, "notes_on_the_results": {"notes": ["Every transition is moved up by 1.13 eV, which makes the least direct gap 5.92 eV, as in HSE06. The band gap in HSE06 is 5.90 eV, and without phonons nothing is absorbed between the two.", "The transition across r²SCAN+rVV10's least direct gap, at the zone-boundary point k = (0, 0.5, 0.5), is weak: its Kane energy 2|p|²/m is 0.67 eV, as a mean over polarisations (0.00 along a, 0.26 along b and 1.7 along c). Several states lie at each end, and the Kane energy is summed over those at one end. The first transition at that point whose mean Kane energy is 1 eV or more lies 0.34 eV higher.", "The polarisations' onsets lie close together: their spread, from where one reaches 1 per μm to where all do, is 0.02 eV.", "Up to 13 eV, the mean ε₂, smoothed by 0.1 eV, has peaks of 4.8 at 6.8 eV and 3.8 at 8.7 eV.", "The onsets share the error of HSE06's gap. In our tests on crystals other than halides to which it gave 4 to 6 eV, HSE06 missed 14 measured band gaps by 0.4 eV on average, nearly always too narrow, and 28 edges of absorption by as much, either way.", "The remaining notes are on the crystal's structure and ground state.", "The crystal's relaxation moved far from the starting structure."]}, "run_times": {"this_property": ["HSE06 single point with band energies (60 atoms, 12 k-points, bands at 7 k-points): 64 s on 32 vCPUs (AMD EPYC).", "r²SCAN+rVV10 single point with independent-particle optics (60 atoms, 45 k-points, 328 bands, k·p interpolation between the k-points): 92 s on 16 vCPUs (AMD EPYC).", "r²SCAN+rVV10 single point with independent-particle optics (60 atoms, 45 k-points, 1 k-point for the optics, 103 empty bands): 78 s on 16 vCPUs (AMD EPYC).", "Together these used 79 vCPU-minutes."]}}